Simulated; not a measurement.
{"formula": "RbTl2ScBr6", "space_group": "R-3", "property": "relaxed structure and formation energy", "method": {"name": "r²SCAN+rVV10", "program": "our DFT code"}, "notes": ["The values with spin–orbit coupling rest on a further run, with no atom moved. All the others leave it out. In our tests on six compounds, our DFT code and VASP differed by 0.01 eV per atom on average in the coupling's effect on the formation energy.", "The hull is built from a list of measured and predicted phases of these elements, in the same method. Most of those were relaxed by a learned potential and then loosely by DFT, which in a few left the potential's cell as it was.", "In our tests the cohesive energies of 22 transition metals missed by 0.4 eV per atom on average, and a compound carries its elements' errors in proportion.", "Without spin–orbit coupling, which lowers free atoms of Tl, Pb, Bi and Po, the cohesive energy is too high.", "The formation energy is relative to bcc Rb, hcp Tl, hcp Sc (ferromagnetic in r²SCAN+rVV10, unlike the real metal; the moments lower that metal by about 40 meV per Sc atom) and solid Br₂.", "Our list of phases has no other structure of this formula, so none was compared.", "The gap of a halide in r²SCAN+rVV10 is typically 25 to 35% too narrow, by our tests."], "values": {"formation_energy_eV_per_atom": -1.548, "energy_above_hull_meV_per_atom": 45, "cohesive_energy_eV_per_atom": 3.41, "band_gap_eV": 3.38, "gap_is_direct": false, "least_direct_gap_eV": 3.44, "density_g_per_cm3": 4.73, "volume_Å3_per_atom": 35.73, "magnetic_order": "none", "formation_energy_with_spin_orbit_eV_per_atom": -1.511, "band_gap_with_spin_orbit_eV": 3.29, "least_direct_gap_with_spin_orbit_eV": 3.32, "dimensions_of_bonding": 3, "is_polar": false, "nearest_neighbours_Å": {"Sc–Br": 2.65, "Rb–Br": 3.31, "Tl–Br": 3.33}, "neighbours": {"Rb": "6 Br at 3.31 Å", "Tl": "6 Br (3 at 3.33 and 3 at 3.35 Å)", "Sc": "6 Br at 2.65 Å [ScBr₆ octahedron]", "Br": "1 Sc at 2.65 Å, 1 Rb at 3.31 Å and 2 Tl at 3.33 and 3.35 Å"}, "lowest_mixture_of_other_formulas": [{"formula": "Tl3ScBr6", "space_group": "P4_2/m", "share_of_atoms": 0.667, "formation_energy_eV_per_atom": -1.377, "structure_is_by_analogy": true}, {"formula": "Rb3ScBr6", "space_group": "Pnma", "share_of_atoms": 0.333, "formation_energy_eV_per_atom": -2.027, "structure_is_by_analogy": true}], "energy_above_that_mixture_meV_per_atom": 45}, "structure": {"cell": {"a": 8.385, "c": 17.606}, "sites": [["Rb", "3a", 0, 0, 0], ["Tl", "6c", 0, 0, 0.269], ["Sc", "3b", 0, 0, 0.5], ["Br", "18f", 0.0306, 0.2711, 0.5871]], "relaxed_in": "r²SCAN+rVV10", "before_relaxation": {"source": "a calculated one from the Alexandria database", "space_group": "R3", "cell": {"a": 8.107, "c": 20.795}, "sites": [["Rb", "3a", 0, 0, 0], ["Tl", "3a", 0, 0, 0.2027], ["Tl", "3a", 0, 0, 0.7133], ["Sc", "3a", 0, 0, 0.5091], ["Br", "9b", 0.0145, 0.7441, 0.5885], ["Br", "9b", 0.0797, 0.3751, 0.105]]}}, "notes_on_the_results": {"notes": ["DFT reaches this structure both by itself and after a learned potential has taken the relaxation's first steps. No distortion of lower symmetry was looked for, except any that an order of spins or orbitals brings, so the crystal may be unstable against one.", "The crystal's relaxation began in space group R3 with 10 atoms in the primitive cell, and ended within 0.03 Å of the higher symmetry of space group R-3.", "Through its 6 Br, Tl shares a face with 1 Sc, edges with 3 Tl, and corners with 3 Sc. Through its 6 Br, Sc shares faces with 2 Tl, and corners with 6 Tl. That count leaves out Rb.", "No moments survive from a start with parallel spins.", "The band gap is indirect, from the zone-boundary point k = (0, 0, 1.5) to Γ. The least direct gap lies at the zone-boundary point k = (0, 0, 1.5). Here k is in the reciprocal axes of the conventional cell."], "on_the_method": {"known_error": "On compounds with a large volume per atom in our tests, it missed measured formation enthalpies by 0.06 eV per atom and volumes by 1.7% on average. Its competing phases and elements may have used any of our builds. Put on one zero, their energies agreed within 0.13 meV per atom in nine of ten, but about one magnetic run in fifty ended in another state."}}, "run_times": {"relaxation_and_ground_state": ["The learned potential PET-MAD, first guess at the structure, which DFT may not use (10 atoms): 12 s on 4 vCPUs (AMD EPYC).", "Our DFT code, r²SCAN+rVV10 single point, 3 runs (10 atoms, 3×3×3 k-mesh): from 7 s to 17 s (spin-polarised) on 4 vCPUs (Intel Xeon), summing to 40 s.", "Our DFT code, r²SCAN+rVV10 relaxation, 4 runs (10 atoms): from 11 s (3×3×3 k-mesh, 2 steps) to 44 s (3×3×3 k-mesh, 11 steps) on 4 vCPUs (Intel Xeon), summing to 1.7 min.", "Our DFT code, r²SCAN+rVV10 relaxation (10 atoms, 5×5×5 k-mesh, 2 steps): 9 s on 16 vCPUs (Intel Xeon).", "Our DFT code, r²SCAN+rVV10 single point with band energies (10 atoms, 3×3×3 k-mesh, bands at 47 k-points): 7 s on 16 vCPUs (Intel Xeon).", "Our DFT code, r²SCAN+rVV10 single point with band energies (10 atoms, 3×3×3 k-mesh, bands at 14 k-points): 13 s on 4 vCPUs (Intel Xeon).", "Our DFT code, r²SCAN+rVV10+SOC single point with band energies (10 atoms, 3×3×3 k-mesh, bands at 8 k-points): 9 s on 16 vCPUs (Intel Xeon).", "Together these used 18 vCPU-minutes."]}}